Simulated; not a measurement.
{"formula": "MnC6O2N6H8", "space_group": "C2/m", "property": "band gap", "method": {"name": "HSE06, without phonons or spin–orbit coupling", "program": "dft", "known_error": "We have no test on such salts of divalent manganese, and in our tests on ten ionic halides without moments, to which it gave 4 to 6 eV, HSE06 was 1.1 to 2.6 eV narrower than the measured band gap."}, "notes": ["Whether the gap is direct is judged in the zone of the magnetic cell, which is twice as large as the crystal's primitive cell and folds its bands.", "Excitations within a partly filled d shell can absorb light far below this gap.", "The remaining notes are on the crystal's structure and ground state.", "r²SCAN+rVV10 can choose the wrong magnetic order, or give one to a crystal that really has none."], "structure": {"cell": {"a": 12.052, "b": 7.484, "c": 6.427, "beta": 119.76}, "sites": [["Mn", "2a", 0, 0, 0], ["C", "4i", 0.2367, 0, 0.8848], ["C", "8j", 0.0835, 0.3486, 0.3563], ["O", "4i", 0.1918, 0, 0.0532], ["N", "4i", 0.377, 0, 0.5324], ["N", "8j", 0.0536, 0.2063, 0.2729], ["H", "4i", 0.1532, 0, 0.706], ["H", "4i", 0.2632, 0, 0.2182], ["H", "8j", 0.2064, 0.3801, 0.0928]], "relaxed_in": "r²SCAN+rVV10", "starting_structure": "a measured one from the Crystallography Open Database"}, "values": {"band_gap_eV": 5.13, "gap_type": "indirect, but nearly direct", "least_direct_gap_eV": 5.15}, "ground_state": {"method": "r²SCAN+rVV10", "program": "dft", "energy_above_hull_meV_per_atom": 295, "band_gap_eV": 3.14, "magnetic_order": "antiferromagnetic"}, "run_times": {"this_property": ["HSE06 single point with band energies (46 atoms, 12 k-points, bands at 7 k-points, spin-polarised): 59 s on 16 vCPUs (AMD EPYC)."]}}